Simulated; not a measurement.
{"step": "Ru(Me-amd)2(CO)* → Ru(Me-amd)(CO)* + Me-amd*", "abbreviations": {"Me-amd": "N,N'-dimethylacetamidinate, C4H9N2"}, "face": "Ru(0001)", "about": "Part of a network of reactions for the thermal atomic layer deposition of Ru on itself. The slab was cut from the crystal at rev-vdW-DF2's lattice (a = 2.711, c = 4.276 Å), and is 6.4 Å thick, with its lowest 50% of atoms held. In rev-vdW-DF2's tests of this slab with Cl, CO and an adatom, a finer k-mesh than the energies' moved an energy of adsorption by up to 0.01 eV (0.5%), a wider cell (where the site was the same) by 0.01 eV (0.6%), and more held layers by 0.07 eV (3.3%), where the percentages are of those energies' mean size.", "method": "Plane-wave PAW DFT in our DFT code. rev-vdW-DF2 made the structures and vibrations, from starts that learned potentials proposed, and r²SCAN+rVV10, optB88-vdW and RPBE are single points on those structures. optB88-vdW is close kin to rev-vdW-DF2, so their agreement shows little, and RPBE has no dispersion, so it binds large fragments too weakly. A star marks what is adsorbed. Each fragment is alone in its cell on a clean face, where a film that grows is crowded and rough. Energies are electronic, with no zero-point energy unless they say so. The slab is Ru100, with its lowest 50 atoms held, in a cell of 1.59 nm² by 25 Å, with a dipole correction. Its k-mesh is 2×2 shifted for structures and 3×3 shifted for energies, which are extrapolated from a Gaussian smearing of 0.2 eV. Each energy had a search for lower electronic states. rev-vdW-DF2's also tested for a magnet, and the other methods have spin only where it found one. Wavenumbers are with the slab held still, so by the reduced mass the stretch of a bond to one of its atoms is too low, by up to about half where that atom is much the lighter. Reactants and products are each at their lowest found, and apart, from runs that aren't among those timed here. Atoms count as bonded within 1.22 times the sum of their covalent radii plus 0.1 Å, and hollows of different stacking aren't told apart.", "search": "The learned potential PET-MAD began 32 scans, and refined the lowest, which it also tried at 24 other places. Another learned potential climbed from 32 copies of the lowest tops. DFT tried 2 of the lowest paths, and a lower one may exist. Moves between sites and conformers are taken to be faster than the step. One calculator jumped between all these structures, which is the likely cause of any warning on its trajectory's energy.", "known_errors": ["Against 15 barriers of small molecules on Ru, Rh, Ir and NiAl, derived from measurements (three are those of functionals that match molecular beams, one of them RPBE), the mean absolute error was 0.41 eV (46% of the mean size) in rev-vdW-DF2, 0.50 (55%) in r²SCAN+rVV10, 0.35 (39%) in optB88-vdW and 0.16 (18%) in RPBE. On average rev-vdW-DF2 put the 7 from the gas 0.56 eV (77%) too low, the 5 splittings on the surface 0.29 eV (31%) too low and the 3 recombinations 0.28 eV (22%) too high. In rev-vdW-DF2, 29 differences between them of over 0.2 eV (0.87 on average) were 58% off, and 86% had the right sign. So rev-vdW-DF2 missed our pass mark (0.2 eV and 25%, with differences under 50% off and 85% right in sign). RPBE met it. Trends between faces are barely tested. No measured case had a halogen, a precursor or a large ligand, or was on Mo or a silicide.", "In all 26 whole reactions that were checked against tabulated enthalpies (of metal halides, carbonyls and RuO₄), all four methods put the way from the gaseous precursor to the film too far uphill, by a mean 1.6 to 1.9 eV a molecule (47% to 57% of the mean size). Their spread doesn't show this error, and how it's shared among the steps is unknown.", "A random 162 steps were searched again on PET-MAD alone, about three times as hard and from another seed. In rev-vdW-DF2 its top was over 0.1 eV lower (about 14% of a typical barrier) in 24, and that much higher in 11. Only 10 of the lower ones were converged saddles that lead to the products, and those were at most 0.5 eV lower.", "As a test of the program alone, VASP made r²SCAN+rVV10 single points on the same structures for 1099 steps of smaller fragments without spin. Its barriers differed from our DFT code's by a mean 0.004 eV (0.6% of their mean size), and by at most 0.03."], "outcome": "The top is a saddle that was converged on DFT's forces, with a negative curvature along its mode. DFT relaxations from its two sides gave the structures before and after it. Those could stop at 0.05 eV/Å, so either may be a shelf and no true minimum.", "top_above_the_reactants_eV": {"rev-vdW-DF2": 0.49, "r²SCAN+rVV10": 0.53, "optB88-vdW": 0.4, "RPBE": 0.07, "range": "0.46 eV, 123% of their mean size (0.13 eV without RPBE)"}, "reaction_energy_eV": {"rev-vdW-DF2": -0.29, "r²SCAN+rVV10": -0.35, "optB88-vdW": -0.38, "RPBE": -1.02, "range": "0.73 eV, 143% of their mean size (0.09 eV without RPBE)", "signs": "agree"}, "rates": {"about": "By transition-state theory, at kT/h over the highest in free energy of the top and the two sides, with no tunnelling, diffusion or count of equivalent paths. Where two fragments meet, a constant is per site, and is to be multiplied by both coverages. The adsorbate's atoms vibrate harmonically on a rigid slab, with imaginary modes and those under 50 cm⁻¹ raised to that, which understates the entropy of what is loosely bound.", "°C": [200, 300, 400], "forward": {"rev-vdW-DF2_zero_point_change_to_the_top_eV": -0.03, "rev-vdW-DF2_prefactor_over_the_top_at_300_°C_per_s": "3.4e+14", "log10_rate_constant_per_s": {"rev-vdW-DF2": [9.5, 10.5, 11.1], "r²SCAN+rVV10": [9.0, 10.1, 10.8], "optB88-vdW": [10.5, 11.3, 11.9], "RPBE": [13.0, 13.1, 13.1], "range": [4.0, 3.0, 2.3], "range_without_RPBE": [1.5, 1.2, 1.1]}}, "backward": {"rev-vdW-DF2_zero_point_change_to_the_top_eV": -0.01, "rev-vdW-DF2_prefactor_over_the_top_at_300_°C_per_s": "5.7e+11", "log10_rate_constant_per_s": {"rev-vdW-DF2": [3.6, 5.0, 6.0], "r²SCAN+rVV10": [2.5, 4.1, 5.2], "optB88-vdW": [3.6, 5.0, 6.0], "RPBE": [-0.6, 1.2, 2.6], "range": [4.2, 3.8, 3.4], "range_without_RPBE": [1.1, 0.9, 0.8]}}}, "in_rev-vdW-DF2": {"apart": {"Ru(Me-amd)2(CO)*": "Ru to 2 Ru; N to 1 Ru (×4); C to 1 Ru (×2)", "Ru(Me-amd)(CO)*": "Ru to 3 Ru; N to 1 Ru (×2); C to 1 Ru", "Me-amd*": "N to 2 Ru; N to 1 Ru"}, "along_the_path": {"before": {"eV_against_the_top_on_the_structures_mesh": -0.36, "parting_Ru1–N27_Å": 2.27, "bonded": "Ru to 3 Ru; N to 1 Ru (×4); C to 1 Ru"}, "top": {"eV_against_the_top_on_the_structures_mesh": 0.0, "parting_Ru1–N27_Å": 3.46, "bonded": "Ru to 3 Ru; N to 1 Ru (×4); C to 1 Ru"}, "after": {"eV_against_the_top_on_the_structures_mesh": -0.18, "parting_Ru1–N27_Å": 4.27, "bonded": "Ru to 3 Ru; N to 1 Ru (×3); C to 1 Ru; N to 2 Ru"}}, "at_the_top": {"bonds_to_the_slab_Å": {"Ru1–Ru(s)": [2.49, 2.75, 2.76], "N6–Ru(s)": [2.11], "C7–Ru(s)": [2.17], "N12–Ru(s)": [2.09], "N21–Ru(s)": [2.08], "N27–Ru(s)": [2.11]}, "own_bonds_Å": {"Ru1–N6": 2.07, "C2–N6": 1.46, "N6–C7": 1.48, "C7–C8": 1.51, "Ru1–N12": 2.03, "C7–N12": 1.49, "N12–C13": 1.46, "C17–N21": 1.46, "N21–C22": 1.33, "C22–C23": 1.51, "C22–N27": 1.35, "N27–C28": 1.47, "Ru1–C32": 1.88, "C32–O33": 1.17}, "bader_charge_e": -0.85, "bader_charges_e": {"Ru1": 0.58, "C2": 0.32, "N6": -0.99, "C7": 0.42, "C8": 0.02, "N12": -0.93, "C13": 0.32, "C17": 0.32, "N21": -1.09, "C22": 1.0, "C23": 0.01, "N27": -1.08, "C28": 0.31, "C32": 0.79, "O33": -1.14}, "work_function_eV": {"clean": 5.29, "with_it": 3.99}, "d_band_centre_of_the_bonded_atoms_when_clean_eV": -1.46, "largest_move_of_a_slab_atom_Å": 0.11, "wavenumbers_cm-1": "45i 15i 46 56 81 81 91 100 104 108 135 152 174 184 190 207 230 249 261 264 273 276 287 298 333 336 343 346 376 379 444 446 481 497 519 526 530 547 592 612 716 801 806 954 995 1004 1012 1013 1059 1062 1068 1071 1077 1082 1112 1113 1118 1128 1132 1184 1334 1341 1350 1364 1375 1379 1387 1394 1397 1403 1405 1406 1415 1421 1429 1434 1436 1437 1455 1470 1878 2801 2839 2857 2861 2887 2923 2925 2932 2943 2950 2962 2975 3003 3011 3023 3034 3040 3083", "structure_Å": "Ru1 0.00 0.00 2.13; C2 0.71 3.01 2.89; H3 -0.32 3.34 2.74; H4 1.37 3.84 2.59; H5 0.88 2.80 3.97; N6 0.96 1.83 2.07; C7 2.33 1.27 2.09; C8 3.26 1.76 3.19; H9 3.42 2.84 3.09; H10 2.85 1.55 4.19; H11 4.24 1.27 3.09; N12 2.02 -0.18 2.10; C13 2.78 -1.06 2.99; H14 2.42 -2.09 2.85; H15 2.65 -0.76 4.04; H16 3.85 -1.03 2.73; C17 -4.25 -1.76 2.87; H18 -4.35 -2.62 2.19; H19 -3.54 -2.07 3.65; H20 -5.25 -1.58 3.32; N21 -3.77 -0.60 2.12; C22 -3.52 0.53 2.78; C23 -3.79 0.63 4.26; H24 -4.75 1.15 4.42; H25 -3.86 -0.35 4.73; H26 -3.01 1.21 4.77; N27 -3.06 1.62 2.12; C28 -3.01 2.87 2.89; H29 -2.71 3.70 2.23; H30 -4.00 3.13 3.32; H31 -2.27 2.82 3.71; C32 -0.59 -1.62 2.88; O33 -0.93 -2.55 3.50; Ru(s) -1.07 -0.71 0.00; Ru(s) 1.72 -0.66 0.09; Ru(s) 0.34 1.79 0.06; Ru(s) 3.03 1.70 0.07; Ru(s) -3.76 -0.66 0.04; Ru(s) -2.46 1.70 0.10"}}, "notes": ["Whatever has over nine atoms other than H is in a wider cell than the rest. Each energy is taken against its own cell's clean slab."], "run_times": ["a search for a fragment's poses with the learned potential PET-MAD (133 atoms): 683 s on 16 vCPUs (AMD EPYC).", "a search for a step's saddles with the learned potential PET-MAD (133 atoms): 1,821 s on 16 vCPUs (AMD EPYC).", "rev-vdW-DF2 search for a saddle and its ends in our DFT code, with the learned potential PET-MAD choosing the steps (133 atoms): 1,506 s on 16 vCPUs (AMD EPYC).", "rev-vdW-DF2 relaxation of a slab in our DFT code (100 atoms): 82 s on 16 vCPUs (AMD EPYC).", "rev-vdW-DF2 single point on a slab in our DFT code, with a search for lower electronic states, 3 runs (100 to 133 atoms): 47 to 885 s each on 16 vCPUs (AMD EPYC).", "r²SCAN+rVV10 single point on a slab in our DFT code, with a search for lower electronic states, 2 runs (100 to 133 atoms): 266 to 285 s each on 16 vCPUs (AMD EPYC).", "optB88-vdW single point on a slab in our DFT code, with a search for lower electronic states, 2 runs (100 to 133 atoms): 78 to 103 s each on 16 vCPUs (AMD EPYC).", "RPBE single point on a slab in our DFT code, with a search for lower electronic states, 2 runs (100 to 133 atoms): 54 to 113 s each on 16 vCPUs (AMD EPYC).", "searches for saddles and their ends with a learned potential, and not DFT (133 atoms): 24 s on one shared H100.", "rev-vdW-DF2 force constants of an adsorbate by finite differences in our DFT code, 6 runs (133 atoms): 986 to 1,973 s each on 16 vCPUs (AMD EPYC)."]}